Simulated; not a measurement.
{"formula": "Rb2CuFe(CN)6", "space_group": "I4/mmm", "property": "orbital make-up of the electronic states", "method": {"name": "r²SCAN, with Löwdin's projections of the states", "program": "our DFT code", "known_error": "In our tests on 61 crystals, our DFT code and VASP agreed within 0.05 eV on a centre and 1 point on a share nine times in ten, but another choice of orbitals often changes a share by 10 to 60% of itself, and typically moves a centre by 0.1 eV, or by 0.3 for an early metal's d and 0.7 for a metal's p."}, "notes": ["Our DFT code projects the states on free atoms' orbitals, made orthogonal by Löwdin's method, and our own script averages over energy, so counts and shares are approximate.", "A shell's centre is the mean energy of the middle 80% of its filled states, over all its element's atoms, and its marks are the means around their 10% and 90% points. Its count includes its share of the bonds, so a formally empty shell has one too.", "What a shell has below the lowest energy that is counted, as in the 2s bands of N, O and F, is left out, so its count can be short.", "Energies are from the valence-band top, and states are counted down to −12 eV, or −17 for Rb 4p. A shell may have gaps between its marks, so its centre is a mean and needn't be a level. Weight in a distant band can pull a mark far out, and the centre too.", "The shares of the highest filled and the lowest empty state are means over any states that are degenerate with them. Those within 0.3 eV can differ, since a flatter band nearby can outweigh that state.", "The rest of the states lies in shells that aren't named, such as most elements' outer s, or in no orbital, as between the atoms. Most metals' empty p shells aren't projected on, so their neighbours' counts and shares take in part of that weight.", "These states are calculated without spin–orbit coupling, which would split Rb 4p.", "The remaining notes are on the crystal's structure and ground state.", "r²SCAN can choose the wrong magnetic order, or give one to a crystal that really has none."], "caution": "The crystal's structure or ground state is in some doubt; see the notes after the results.", "values": {"filled_shells": {"Rb 4p": {"electrons_per_atom": 6.0, "centre_eV": -10.66, "lower_mark_eV": -10.7, "upper_mark_eV": -10.6}, "Cu 3d": {"electrons_per_atom": 9.2, "centre_eV": -2.53, "lower_mark_eV": -5.5, "upper_mark_eV": -0.8}, "Fe 3d": {"electrons_per_atom": 6.8, "centre_eV": -1.5, "lower_mark_eV": -5.1, "upper_mark_eV": -0.1}, "C 2p": {"electrons_per_atom": 2.5, "centre_eV": -3.98, "lower_mark_eV": -6.6, "upper_mark_eV": -2.4}, "N 2p": {"electrons_per_atom": 3.8, "centre_eV": -3.84, "lower_mark_eV": -7.0, "upper_mark_eV": -1.4}}, "shares_within_0.3_eV_of_the_valence_band_top_percent": {"Fe 3d": 72, "N 2p": 25, "Cu 3d": 2, "the rest": 1}, "shares_within_0.3_eV_of_the_conduction_band_bottom_percent": {"Cu 3d": 64, "N 2p": 15, "C 2p": 2, "Fe 3d": 1, "the rest": 18}, "shares_of_the_highest_filled_state_percent": {"Fe 3d": 74, "N 2p": 25, "the rest": 1}, "shares_of_the_lowest_empty_state_percent": {"Cu 3d": 65, "N 2p": 13, "Fe 3d": 4, "the rest": 17}, "other_spins_edge_below_the_valence_band_top_eV": 0.02, "other_spins_edge_above_the_conduction_band_bottom_eV": 3.06, "top_and_bottom_have_opposite_spins": false}, "structure": {"cell": {"a": 7.061, "c": 10.985}, "sites": [["Rb", "4d", 0, 0.5, 0.25], ["Cu", "2a", 0, 0, 0], ["Fe", "2b", 0, 0, 0.5], ["C", "4e", 0, 0, 0.3286], ["C", "8h", 0.3128, 0.3128, 0], ["N", "4e", 0, 0, 0.2221], ["N", "8h", 0.1961, 0.1961, 0]], "relaxed_in": "r²SCAN", "starting_structure": "a calculated one from the Materials Project"}, "ground_state": {"method": "r²SCAN", "program": "our DFT code", "energy_above_hull_meV_per_atom": 141, "magnetic_order": "ferromagnetic", "kind_of_order_is_decided_in_this_method": false}, "notes_on_the_results": {"notes": ["The highest energy at which Rb 4p holds most of the states is −10.58 eV, and the next band begins 1.15 eV above that.", "The remaining notes are on the crystal's structure and ground state.", "The crystal's relaxation began in space group Fm-3m with 16 atoms in the primitive cell, and didn't keep that symmetry.", "The magnetic order is undecided, since the lowest states are too close to rank with confidence.", "Without a U, the gap in r²SCAN of a compound with moments on an open d shell can be several times too narrow."]}, "run_times": {"this_property": ["Our DFT code, r²SCAN single point with density of states (32 atoms, 48 k-points, 320-point k-mesh for the density of states, spin-polarised): 80 s on 16 vCPUs (AMD EPYC)."]}}